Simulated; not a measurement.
{"formula": "Sr2YAgS4", "space_group": "P2/m", "property": "electric field gradients and quadrupole couplings", "method": {"name": "r²SCAN", "program": "dft", "known_error": "In our tests on 74 crystals, 83 quadrupole couplings of various elements lay typically 10% from the measured ones, and within 25% four times in five, though small ones can be far off."}, "notes": ["The gradients are for atoms at rest. Vzz is the tensor's principal value of largest size. A coupling is the size of eQVzz/h, for the isotope's tabulated quadrupole moment Q (Stone, IAEA, INDC(NDS)-0833, 2021). A site's number counts its element's sites in the structure's order.", "The remaining notes are on the crystal's structure and ground state.", "r²SCAN puts Cu's and Ag's filled d levels too high, so such a compound's gap is typically 0.6 to 1.1 eV too narrow, and can close."], "caution": "Some of these results are doubtful; see the notes after them.", "structure": {"cell": {"a": 7.058, "b": 4.121, "c": 7.118, "beta": 109.71}, "sites": [["Ag", "1a", 0, 0, 0], ["Sr", "1e", 0.5, 0.5, 0], ["Sr", "1g", 0.5, 0, 0.5], ["Y", "1f", 0, 0.5, 0.5], ["S", "2m", 0.2318, 0, 0.7334], ["S", "2n", 0.2303, 0.5, 0.2542]], "relaxed_in": "r²SCAN", "starting_structure": "a calculated one from the Alexandria database"}, "values": {"sites": {"Ag": {"Vzz_1e21_V_per_m2": 3.58, "asymmetry": 0.01}, "Sr1": {"Vzz_1e21_V_per_m2": 1.1, "asymmetry": 0.71, "isotope": "87Sr", "quadrupole_coupling_size_MHz": 8.09, "highest_NQR_line_MHz": 1.29}, "Sr2": {"Vzz_1e21_V_per_m2": -1.71, "asymmetry": 0.9, "isotope": "87Sr", "quadrupole_coupling_size_MHz": 12.6, "highest_NQR_line_MHz": 1.95}, "Y": {"Vzz_1e21_V_per_m2": -3.86, "asymmetry": 0.61}, "S1": {"Vzz_1e21_V_per_m2": -1.63, "asymmetry": 0.6, "Vzz_axis": "along its bonds to Ag and Sr", "isotope": "33S", "quadrupole_coupling_size_MHz": 2.73, "highest_NQR_line_MHz": 1.44}, "S2": {"Vzz_1e21_V_per_m2": -0.57, "asymmetry": 0.94, "Vzz_axis": "at 44° to its shortest bond (to Y)", "isotope": "33S", "quadrupole_coupling_size_MHz": 0.958, "highest_NQR_line_MHz": 0.544}}}, "ground_state": {"method": "r²SCAN", "program": "dft", "energy_above_hull_meV_per_atom": 80, "magnetic_order": "none"}, "notes_on_the_results": {"notes": ["By Löwdin's projections, S1's p orbital along the axis of Vzz holds 1.65 electrons, and the two across it 1.60 each on average; S2's p orbital along the axis of Vzz holds 1.63 electrons, and the two across it 1.63 each on average. These counts move charge from anions to cations, so they compare only between sites with like neighbours, and to about 0.03 electron. In our tests an imbalance of under 0.2 electron followed the gradient poorly.", "Where the asymmetry is near 1, Vzz's sign and axis say little."]}, "run_times": {"this_property": ["r²SCAN single point with electric field gradients (8 atoms, 224 k-points): 10 s on 4 vCPUs (AMD EPYC).", "r²SCAN single point (8 atoms, 224 k-points): 21 s on 4 vCPUs (AMD EPYC).", "Together these used 2.1 vCPU-minutes."]}}